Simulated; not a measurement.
{"formula": "LaCo6Ge6", "space_group": "P6/mmm", "property": "orbital make-up of the electronic states", "method": {"name": "r²SCAN, with Löwdin's projections of the states", "program": "our DFT code", "known_error": "In our tests on 61 crystals, our DFT code and VASP agreed within 0.05 eV on a centre and 1 point on a share nine times in ten, but another choice of orbitals often changes a share by 10 to 60% of itself, and typically moves a centre by 0.1 eV, or by 0.3 for an early metal's d and 0.7 for a metal's p."}, "notes": ["Our DFT code projects the states on free atoms' orbitals, made orthogonal by Löwdin's method, and our own script averages over energy, so counts and shares are approximate.", "A shell's centre is the mean energy of the middle 80% of its filled states, over all its element's atoms, and its marks are the means around their 10% and 90% points. Its count includes its share of the bonds, so a formally empty shell has one too.", "Energies are from the Fermi level, and states are counted down to −12 eV, or −17 for La 5d, Ge 4s and Ge 4p. A shell may have gaps between its marks, so its centre is a mean and needn't be a level. Weight in a distant band can pull a mark far out, and the centre too.", "Densities of states are of both spins, and are converged to about 5%, except beside narrow peaks and in dips. Those at the Fermi level are averaged over about 0.1 eV, so beside a steep edge they take in its tail.", "The rest of the states lies in shells that aren't named, such as most elements' outer s, or in no orbital, as between the atoms. Most metals' empty p shells aren't projected on, so their neighbours' counts and shares take in part of that weight.", "The d shell of La is wide enough to take in part of the neighbours' states, so its weight in the filled states and at the Fermi level can be too high.", "The f shell of La is empty in the free atom, so its count is mixed in from other states, and its weight in the filled states and at the Fermi level depends much on the projection.", "The remaining notes are on the crystal's structure and ground state.", "r²SCAN puts the magnetic metals Cr, Fe and Co too low in energy beside many of their compounds, so one that has been made can seem unstable, most of all where that element is among its competing phases.", "r²SCAN can give a metal moments that are too large, or that the real one lacks, and can choose the wrong order."], "structure": {"cell": {"a": 5.153, "c": 7.902}, "sites": [["La", "1a", 0, 0, 0], ["Co", "6i", 0.5, 0, 0.2543], ["Ge", "2c", "1/3", "2/3", 0], ["Ge", "2d", "1/3", "2/3", 0.5], ["Ge", "2e", 0, 0, 0.3498]], "relaxed_in": "r²SCAN", "starting_structure": "a guess, made by putting other elements into another crystal's structure, and relaxing or resizing it with learned potentials"}, "values": {"filled_shells": {"La 5d": {"electrons_per_atom": 2.7, "centre_eV": -4.04, "lower_mark_eV": -9.4, "upper_mark_eV": -1.2}, "La 4f": {"electrons_per_atom": 0.3, "centre_eV": -2.25, "lower_mark_eV": -5.7, "upper_mark_eV": -0.5}, "Co 3d": {"electrons_per_atom": 7.9, "centre_eV": -1.96, "lower_mark_eV": -3.9, "upper_mark_eV": -0.6}, "Ge 4s": {"electrons_per_atom": 1.4, "centre_eV": -9.09, "lower_mark_eV": -11.8, "upper_mark_eV": -4.6}, "Ge 4p": {"electrons_per_atom": 2.8, "centre_eV": -3.99, "lower_mark_eV": -8.6, "upper_mark_eV": -1.4}}, "states_at_the_fermi_level_per_eV_per_atom": 0.23, "mean_states_per_eV_per_atom_in_ranges_from_the_fermi_level": {"−1.5 to 0 eV": 1.16, "−0.3 to 0 eV": 0.45, "0 to 0.3 eV": 0.4, "0 to 1.5 eV": 0.59}, "shares_at_the_fermi_level_percent": {"Co 3d": 71, "Ge 4p": 20, "La 5d": 4, "Ge 4s": 1, "La 4f": 1, "the rest": 3}, "states_at_the_fermi_level_per_eV_per_atom_of_its_element": {"La 5d": 0.12, "La 4f": 0.02, "Co 3d": 0.35, "Ge 4s": 0.006, "Ge 4p": 0.098}}, "ground_state": {"method": "r²SCAN", "program": "our DFT code", "energy_above_hull_meV_per_atom": 157, "magnetic_order": "antiferromagnetic"}, "notes_on_the_results": {"notes": ["Within 1.5 eV of the Fermi level the density of states, per eV and atom and averaged over about 0.1 eV, is highest (1.76) at −1.00 eV. It stays above half of that from −1.53 to −0.48 eV, which reaches beyond those 1.5 eV. Within 1.5 eV of the Fermi level it is lowest (0.23) at the Fermi level."]}, "run_times": {"this_property": ["Our DFT code, r²SCAN single point with density of states (13 atoms, 320 k-points, 2,025-point k-mesh for the density of states, spin-polarised): 6.5 min on 16 vCPUs (Intel Xeon)."]}}